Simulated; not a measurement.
{"formula": "C7H9CoNO7", "space_group": "P-1", "property": "electric field gradients and quadrupole couplings", "method": {"name": "r²SCAN+U+rVV10 (U = 2.3 eV on Co)", "program": "dft", "known_error": "In our tests on 74 crystals, none a known magnet or with a U, 83 quadrupole couplings lay typically 10% from the measured ones, but small ones can be far off, and in four salts with nearly degenerate d orbitals Fe's Mössbauer splittings were mostly 1.6 to 3 times too large."}, "notes": ["The gradients are for atoms at rest. Vzz is the tensor's principal value of largest size. A coupling is the size of eQVzz/h, for the isotope's tabulated quadrupole moment Q (Stone, IAEA, INDC(NDS)-0833, 2021). A site's number counts its element's sites in the structure's order.", "The gradients are those of the magnetic state, whose order, uneven filling of the orbitals or slight distortion can give a site a gradient or an asymmetry that the structure's symmetry forbids. Where it makes a site's atoms differ, the largest is given. An NQR line leaves out the hyperfine field of that order, which would split it.", "Our tests had no ²H, and no ¹⁴N in a molecule. Where water or a CH₃, NH₃ or NH₄ group turns, a measured coupling is an average, and can be far smaller.", "The remaining notes are on the crystal's structure and ground state.", "In our tests on oxides, the gap in r²SCAN with a U missed measured ones by 0.5 eV on average, and was about as often too wide as too narrow.", "r²SCAN+U+rVV10 can choose the wrong magnetic order, or give one to a crystal that really has none."], "caution": "Some of these results are doubtful; see the notes after them.", "values": {"sites": {"N": {"Vzz_1e21_V_per_m2": -7.0, "asymmetry": 0.16, "isotope": "14N", "quadrupole_coupling_size_MHz": 3.46, "highest_NQR_line_MHz": 2.73}, "H1": {"Vzz_1e21_V_per_m2": 3.41, "asymmetry": 0.12, "isotope": "2H", "quadrupole_coupling_size_MHz": 0.235, "highest_NQR_line_MHz": 0.184}, "H2": {"Vzz_1e21_V_per_m2": 3.19, "asymmetry": 0.1, "isotope": "2H", "quadrupole_coupling_size_MHz": 0.221, "highest_NQR_line_MHz": 0.171}, "H3": {"Vzz_1e21_V_per_m2": 2.77, "asymmetry": 0.07, "isotope": "2H", "quadrupole_coupling_size_MHz": 0.192, "highest_NQR_line_MHz": 0.147}, "H4": {"Vzz_1e21_V_per_m2": 3.23, "asymmetry": 0.13, "isotope": "2H", "quadrupole_coupling_size_MHz": 0.223, "highest_NQR_line_MHz": 0.175}, "H5": {"Vzz_1e21_V_per_m2": 3.19, "asymmetry": 0.12, "isotope": "2H", "quadrupole_coupling_size_MHz": 0.22, "highest_NQR_line_MHz": 0.172}, "H6": {"Vzz_1e21_V_per_m2": 3.16, "asymmetry": 0.11, "isotope": "2H", "quadrupole_coupling_size_MHz": 0.218, "highest_NQR_line_MHz": 0.17}, "H7": {"Vzz_1e21_V_per_m2": 2.84, "asymmetry": 0.09, "isotope": "2H", "quadrupole_coupling_size_MHz": 0.196, "highest_NQR_line_MHz": 0.151}, "H8": {"Vzz_1e21_V_per_m2": 2.83, "asymmetry": 0.06, "isotope": "2H", "quadrupole_coupling_size_MHz": 0.196, "highest_NQR_line_MHz": 0.15}, "H9": {"Vzz_1e21_V_per_m2": 3.45, "asymmetry": 0.12, "isotope": "2H", "quadrupole_coupling_size_MHz": 0.238, "highest_NQR_line_MHz": 0.186}, "Co": {"Vzz_1e21_V_per_m2": -10.3, "asymmetry": 0.97, "isotope": "59Co", "quadrupole_coupling_size_MHz": 105, "highest_NQR_line_MHz": 20.2}, "C1": {"Vzz_1e21_V_per_m2": 3.78, "asymmetry": 0.31}, "C2": {"Vzz_1e21_V_per_m2": 3.19, "asymmetry": 0.79}, "C3": {"Vzz_1e21_V_per_m2": 3.53, "asymmetry": 0.27}, "C4": {"Vzz_1e21_V_per_m2": 3.16, "asymmetry": 0.71}, "C5": {"Vzz_1e21_V_per_m2": 2.82, "asymmetry": 0.19}, "C6": {"Vzz_1e21_V_per_m2": 3.24, "asymmetry": 0.24}, "C7": {"Vzz_1e21_V_per_m2": 2.34, "asymmetry": 0.27}, "O1": {"Vzz_1e21_V_per_m2": -13.2, "asymmetry": 0.58, "isotope": "17O", "quadrupole_coupling_size_MHz": 8.14, "highest_NQR_line_MHz": 2.31}, "O2": {"Vzz_1e21_V_per_m2": -13.7, "asymmetry": 0.68, "isotope": "17O", "quadrupole_coupling_size_MHz": 8.49, "highest_NQR_line_MHz": 2.37}, "O3": {"Vzz_1e21_V_per_m2": -12.1, "asymmetry": 0.62, "isotope": "17O", "quadrupole_coupling_size_MHz": 7.52, "highest_NQR_line_MHz": 2.12}, "O4": {"Vzz_1e21_V_per_m2": -11.8, "asymmetry": 0.85, "isotope": "17O", "quadrupole_coupling_size_MHz": 7.33, "highest_NQR_line_MHz": 1.99}, "O5": {"Vzz_1e21_V_per_m2": -12.8, "asymmetry": 0.65, "isotope": "17O", "quadrupole_coupling_size_MHz": 7.94, "highest_NQR_line_MHz": 2.22}, "O6": {"Vzz_1e21_V_per_m2": -11.1, "asymmetry": 0.73, "isotope": "17O", "quadrupole_coupling_size_MHz": 6.88, "highest_NQR_line_MHz": 1.9}, "O7": {"Vzz_1e21_V_per_m2": -12.3, "asymmetry": 0.86, "isotope": "17O", "quadrupole_coupling_size_MHz": 7.6, "highest_NQR_line_MHz": 2.06}}}, "structure": {"cell": {"a": 7.023, "b": 7.882, "c": 8.906, "alpha": 75.78, "beta": 67.14, "gamma": 76.16}, "sites": [["N", "2i", 0.2193, 0.042, 0.2123], ["H", "2i", -0.0006, 0.8051, 0.4698], ["H", "2i", 0.121, 0.5458, 0.1181], ["H", "2i", 0.1233, 0.9033, 0.092], ["H", "2i", 0.1782, 0.6438, 0.4854], ["H", "2i", 0.2293, 0.4493, 0.2528], ["H", "2i", 0.2969, 0.3455, 0.4948], ["H", "2i", 0.3511, 0.1668, 0.317], ["H", "2i", 0.4326, 0.6647, 0.0574], ["H", "2i", 0.4746, 0.4492, 0.3556], ["Co", "2i", 0.0231, 0.7407, 0.7798], ["C", "2i", 0.2354, 0.357, 0.8503], ["C", "2i", 0.2435, 0.9045, 0.1394], ["C", "2i", 0.2811, 0.0385, 0.706], ["C", "2i", 0.3702, 0.0519, 0.2638], ["C", "2i", 0.415, 0.7708, 0.1215], ["C", "2i", 0.4292, 0.2198, 0.8223], ["C", "2i", 0.4505, 0.0738, 0.7517], ["O", "2i", 0.0645, 0.3065, 0.9467], ["O", "2i", 0.0977, 0.7529, 0.5287], ["O", "2i", 0.1951, 0.1616, 0.6223], ["O", "2i", 0.1927, 0.4324, 0.1619], ["O", "2i", 0.24, 0.883, 0.7608], ["O", "2i", 0.2579, 0.5129, 0.7759], ["O", "2i", 0.323, 0.4512, 0.4078]], "relaxed_in": "r²SCAN+U+rVV10 (U = 2.3 eV on Co)", "starting_structure": "a measured one from the Crystallography Open Database"}, "ground_state": {"method": "r²SCAN+U+rVV10", "program": "dft", "energy_above_hull_meV_per_atom": 128, "magnetic_order": "ferromagnetic", "kind_of_order_is_decided_in_this_method": false}, "notes_on_the_results": {"notes": ["By Löwdin's projections, Co's d orbitals hold 7.21 electrons, and dxy + dx²−y² − (dxz + dyz)/2 − dz² is −0.36, with z along the axis of Vzz. These counts move charge from anions to cations, so they compare only between sites with like neighbours, and to about 0.03 electron. A positive imbalance makes Vzz more positive, but uneven p orbitals, which aren't counted, often outweigh it.", "Where the asymmetry is near 1, Vzz's sign and axis say little.", "The remaining notes are on the crystal's structure and ground state.", "The magnetic order is undecided, since the lowest states are too close to rank with confidence.", "The gap depends on the order: in r²SCAN+U+rVV10 and on the same k-points, another state, with opposed spins and no net moment, has a gap that is 0.11 eV wider.", "The electrons with a U may settle in several states, and this is the lowest that a search found in this cell."]}, "run_times": {"this_property": ["r²SCAN+U+rVV10 single point with electric field gradients (50 atoms, 96 k-points, spin-polarised): 1.8 min on 16 vCPUs (AMD EPYC).", "r²SCAN+U+rVV10 single point (50 atoms, 96 k-points, spin-polarised): 82 s on 16 vCPUs (AMD EPYC).", "Together these used 50 vCPU-minutes."]}}